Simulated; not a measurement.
{"formula": "MnW3(PO4)6", "space_group": "R3", "property": "magnetic ordering temperature, exchange couplings and magnons", "method": {"name": "r²SCAN+U (U = 1.7 eV on Mn and 3 eV on W) fit to collinear orders' energies, with a classical Monte Carlo", "program": "The DFT code and UppASD 6.0.2", "known_error": "On oxides and fluorides with a U it was mostly too low, and came within a quarter of the measured ordering temperature for 7 of 9 in our first test but only 1 of 11 in a second, where it gave 0.1 to 2 times the measured one, and it was far too high for a ferromagnetic iodide."}, "notes": ["These values belong to the calculated collinear order, which may well not be the real one, and another order would have others.", "The couplings are from the energies of collinear orders, with the relaxed crystal held. 20 runs were made, in cells of up to 68 atoms. The k-meshes have 24 to 50 points.", "The Curie–Weiss temperature is much rougher than an ordering temperature, and can have the wrong sign where couplings compete.", "A coupling's neighbours are the number of such pairs that an atom of its first site has, on average.", "With a U the couplings and magnons may still be too strong. Classical spins order too low, which can hide that in the temperature.", "An element's sites are numbered as they come in the structure.", "The values leave out spin–orbit coupling.", "The remaining notes are on the crystal's structure and ground state.", "The gap in r²SCAN+U may be too narrow, but a U on Mo or W can also open a gap in a crystal that is really a metal.", "The magnetic orders were compared without spin–orbit coupling, which is strong on W, and can change which is lowest.", "r²SCAN+U can choose the wrong magnetic order, or give one to a crystal that really has none."], "caution": "Some of these results are doubtful; see the notes after them.", "values": {"curie_temperature_K": null, "mean_field_temperature_K": 11, "curie_weiss_temperature_K": 11, "model_keeps_the_order": null, "magnon_bandwidth_meV": null, "mean_spins_with_what_they_induce_μB": {"Mn": 5.0, "W1": 1.0, "W3": 1.0}, "chief_couplings": [{"pair": "Mn–W1", "distance_Å": 4.81, "neighbours": 1, "J_meV": 0.55}, {"pair": "Mn–W3", "distance_Å": 5.11, "neighbours": 3, "J_meV": 0.29}, {"pair": "Mn–W3", "distance_Å": 6.16, "neighbours": 1, "J_meV": 0.26}, {"pair": "W1–W3", "distance_Å": 6.16, "neighbours": 3, "J_meV": 0.15}, {"pair": "W1–W3", "distance_Å": 6.19, "neighbours": 3, "J_meV": -0.16}, {"pair": "Mn–Mn", "distance_Å": 8.63, "neighbours": 6, "J_meV": 0.08}, {"pair": "Mn–Mn", "distance_Å": 8.83, "neighbours": 6, "J_meV": 0.32}]}, "structure": {"cell": {"a": 8.628, "c": 21.889}, "sites": [["Mn", "3a", 0, 0, -0.0012], ["W", "3a", 0, 0, 0.2185], ["W", "3a", 0, 0, 0.5023], ["W", "3a", 0, 0, 0.7174], ["P", "9b", 0.0474, 0.385, 0.7758], ["P", "9b", 0.0548, 0.6731, 0.2778], ["O", "9b", -0.0277, 0.8114, 0.554], ["O", "9b", 0.0511, 0.2091, 0.7673], ["O", "9b", 0.0124, 0.8257, 0.2712], ["O", "9b", 0.0698, 0.227, 0.0568], ["O", "9b", 0.1488, 0.4684, 0.8361], ["O", "9b", 0.1426, 0.4898, 0.1223], ["O", "9b", 0.1754, 0.7401, 0.6127], ["O", "9b", 0.1787, 0.7218, 0.3344]], "relaxed_in": "r²SCAN+U (U = 1.7 eV on Mn and 3 eV on W)", "starting_structure": "a calculated one from the Materials Project"}, "ground_state": {"method": "r²SCAN+U", "program": "dft", "energy_above_hull_meV_per_atom": 16, "magnetic_order": "ferromagnetic", "kind_of_order_is_decided_in_this_method": false}, "notes_on_the_results": {"notes": ["Some of its fitted couplings may be false, so none of these values can be relied on.", "They are fitted to E = −Σ J e·e over pairs of unit vectors, so a positive J favours parallel spins. There are 12 couplings, out to 8.8 Å, which take in those of longer bonds. Of the couplings, 5 are too small to tell from none, and taken as none. The fit misses the energies by 0.04 meV per spin, where those energies span 1.9 meV per spin. So large a misfit could hide weak couplings that matter, so the results are rough.", "All of one atom's couplings add up to: Mn +4.10, W1 +0.52, W3 +1.10 meV.", "Cooled in UppASD, the model ends in a spiral or canted state, 0.01 meV per spin below this order. That gain is 0.8% of the cooled state's energy. In that state the Mn–W1 pairs at 4.81 Å that are parallel in this order have a mean cosine of +0.79, and the W1–W3 pairs at 6.19 Å that are parallel in this order have a mean cosine of +0.40. The gain is under twice what the fit misses its own energies by, so it doesn't show which state is really lower.", "In a classical Monte Carlo (UppASD) the cooled state orders at 8.5 K, against 11 K in mean field. Since that state isn't the collinear order that was calculated, only the mean-field figure, which is nearly the same for both, is given as a value.", "The fit has strong couplings of opposite signs at about 6.2 Å. They may stand in for a longer bond that it lacks, in which case its ordering temperature and magnons may be far off.", "With the same couplings, quantum spins that all had one S would have mean-field and Curie–Weiss temperatures (S + 1)/S times as large as these classical ones. But the model's moments differ in size, and if the real spins do too, no such factor holds.", "The remaining notes are on the crystal's structure and ground state.", "The magnetic order is undecided, since the lowest states are too close to rank with confidence.", "The gap depends on the order: in r²SCAN+U and on the same k-points, another state, with opposed spins and no net moment, has a gap that is 0.12 eV wider."]}, "run_times": {"this_property": ["r²SCAN+U single point, 20 runs (spin-polarised): from 21 s (34 atoms, 50 k-points) to 2.4 min (68 atoms, 24 k-points) on 16 vCPUs (AMD EPYC), summing to 21 min.", "UppASD, classical Heisenberg Monte Carlo temperature scan with the model's ground state (3 spins and 17 couplings per cell, supercells of some thousands of spins): 28 s on 16 vCPUs (AMD EPYC).", "Together these used 5.8 vCPU-hours."]}}